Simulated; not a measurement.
{"formula": "Sr2CuSi", "space_group": "R3m", "property": "electric field gradients and quadrupole couplings", "method": {"name": "r²SCAN+rVV10", "program": "dft", "known_error": "In our tests on 74 crystals, 83 quadrupole couplings of various elements lay typically 10% from the measured ones, and within 25% four times in five, though small ones can be far off."}, "notes": ["The gradients are for atoms at rest. Vzz is the tensor's principal value of largest size. A coupling is the size of eQVzz/h, for the isotope's tabulated quadrupole moment Q (Stone, IAEA, INDC(NDS)-0833, 2021). A site's number counts its element's sites in the structure's order."], "caution": "Some of these results are doubtful; see the notes after them.", "values": {"sites": {"Sr1": {"Vzz_1e21_V_per_m2": -3.07, "asymmetry": 0.0, "isotope": "87Sr", "quadrupole_coupling_size_MHz": 22.6, "highest_NQR_line_MHz": 3.77}, "Sr2": {"Vzz_1e21_V_per_m2": -3.08, "asymmetry": 0.0, "isotope": "87Sr", "quadrupole_coupling_size_MHz": 22.7, "highest_NQR_line_MHz": 3.79}, "Cu": {"Vzz_1e21_V_per_m2": 8.27, "asymmetry": 0.0, "Vzz_axis": "along c", "isotope": "63Cu", "quadrupole_coupling_size_MHz": 44.0, "highest_NQR_line_MHz": 22.0}, "Si": {"Vzz_1e21_V_per_m2": -0.16, "asymmetry": 0.0}}}, "structure": {"cell": {"a": 4.215, "c": 24.457}, "sites": [["Sr", "3a", 0, 0, 0], ["Sr", "3a", 0, 0, 0.1699], ["Cu", "3a", 0, 0, 0.4182], ["Si", "3a", 0, 0, 0.7518]], "relaxed_in": "r²SCAN+rVV10", "starting_structure": "a calculated one from the Alexandria database"}, "ground_state": {"method": "r²SCAN+rVV10", "program": "dft", "energy_above_hull_meV_per_atom": 19, "magnetic_order": "none"}, "notes_on_the_results": {"notes": ["By Löwdin's projections, Cu's d orbitals hold 9.71 electrons, and dxy + dx²−y² − (dxz + dyz)/2 − dz² is −0.05, with z along the axis of Vzz. These counts move charge from anions to cations, so they compare only between sites with like neighbours, and to about 0.03 electron. A positive imbalance makes Vzz more positive, but uneven p orbitals, which aren't counted, often outweigh it.", "At Sr1, Sr2 and Si, a coarser mesh of k-points may change the gradient by up to a quarter, or by 0.04 × 10²¹ V/m² where it is small."]}, "run_times": {"this_property": ["r²SCAN+rVV10 single point with electric field gradients, 2 runs (4 atoms): 13 s (3,200 k-points) and 23 s (10,584 k-points) on 16 vCPUs (AMD EPYC).", "r²SCAN+rVV10 single point (4 atoms, 2,048 k-points): 33 s on 4 vCPUs (AMD EPYC).", "Together these used 12 vCPU-minutes."]}}